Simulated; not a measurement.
{"formula": "Ni2ZnGe2", "space_group": "P-3m1", "property": "electric field gradients and quadrupole couplings", "method": {"name": "r²SCAN", "program": "our DFT code", "known_error": "In our tests on 74 crystals, 83 quadrupole couplings of various elements lay typically 10% from the measured ones, and within 25% four times in five, though small ones can be far off."}, "notes": ["The gradients are for atoms at rest. Vzz is the tensor's principal value of largest size. A coupling is the size of eQVzz/h, for the isotope's tabulated quadrupole moment Q (Stone, IAEA, INDC(NDS)-0833, 2021).", "The gradient at Ni is less sure than the known error says. In our repeats of gradients over 0.3 × 10²¹ V/m² that passed our other checks, our DFT code's and VASP's sizes differed by over a quarter at 17 of 48 sites of Ni and 12 of 44 of Ir, against 4% of all others."], "caution": "Some of these results are doubtful; see the notes after them.", "values": {"sites": {"Ni": {"Vzz_1e21_V_per_m2": 2.73, "asymmetry": 0.0, "isotope": "61Ni", "quadrupole_coupling_size_MHz": 10.7, "highest_NQR_line_MHz": 5.35}, "Zn": {"Vzz_1e21_V_per_m2": 8.4, "asymmetry": 0.0, "Vzz_axis": "along c", "isotope": "67Zn", "quadrupole_coupling_size_MHz": 24.8, "highest_NQR_line_MHz": 7.43}, "Ge": {"Vzz_1e21_V_per_m2": -11.4, "asymmetry": 0.0, "isotope": "73Ge", "quadrupole_coupling_size_MHz": 53.9, "highest_NQR_line_MHz": 8.99}}}, "structure": {"cell": {"a": 4.1, "c": 4.704}, "sites": [["Ni", "2d", "1/3", "2/3", 0.1597], ["Zn", "1a", 0, 0, 0], ["Ge", "2d", "1/3", "2/3", 0.659]], "relaxed_in": "r²SCAN", "starting_structure": "a calculated one from the Alexandria database"}, "ground_state": {"method": "r²SCAN", "program": "our DFT code", "energy_above_hull_meV_per_atom": 26, "magnetic_order": "none"}, "notes_on_the_results": {"notes": ["At Ni and Ge, a coarser mesh of k-points may change the gradient by up to a quarter, or by 0.04 × 10²¹ V/m² where it is small."]}, "run_times": {"this_property": ["Our DFT code, r²SCAN single point with electric field gradients (5 atoms, 6,174 k-points): 19 s on 16 vCPUs (AMD EPYC).", "Our DFT code, r²SCAN single point with electric field gradients (5 atoms, 3,402 k-points): 23 s on 4 vCPUs (AMD EPYC).", "Together these used 6.6 vCPU-minutes."]}}